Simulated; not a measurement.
{"material": "amorphous SiO₂/largely crystalline HfO₂ with an oxide layer of 50% Ce and 50% Sn", "family": "dipole layers between amorphous silica and largely crystalline hafnia", "design": {"dopant": "Sn", "codopant": "Ce", "share": 50}, "added_cations_1e14_per_cm2": {"Ce": 3.63, "Sn": 3.63}, "method": "Learned potentials made this structure. NEP89 quenched the two films, and PET-MAD relaxed them, and then, with every mass set to 25 u, melted the middle of the stack at 5000 K, held it at 3200 K for 4.5 ps, cooled it to 1400 K in 9 ps and then to 100 K, and relaxed it. r²SCAN at 500 eV (PAW, Γ point, dipole correction) then relaxed it for up to 12 steps, towards 0.12 eV/Å. Atoms tagged 0 stayed where the potentials put them, and those tagged 2 moved as one body. The undoped stacks' and crystalline oxides' values were calculated beforehand in the DFT code, with the same PAW files. A threshold shift is the vacuum step of a blank, which is the same stack with a layer of HfO₂, less this stack's.", "check_against_measurements": "This method missed its check: for six elements, differences between mean shifts were 0.32 V off, where 0.25 was allowed and predicting no change gives 0.44. That supports a large change's direction, and not its size. The other quantities are unchecked. No measured shift was compared for Ce. No measured shift was compared for Sn.", "limits": "There is no silicon channel, gate metal or fixed charge, and the layer was put at the interface by hand. The potentials have no explicit long-range electrostatics. PET-MAD's energies favour large dipoles more than r²SCAN's do, so it probably exaggerates differences between layers. The slab's free faces can set its gap. The melt's height is fixed by an assumed volume for each oxide, which the added thickness mostly repeats.", "note": "This is one small glass. Its step scatters from glass to glass by 0.6 to 1.2 V, depending on the layer, so only the mean of many is a prediction. A state's shares are as the DFT code divides it among the atoms, and another division would give other shares.", "zero_of_the_shifts": "The blank only adds HfO₂ to HfO₂, which should shift nothing, yet its vacuum step lies 0.26 ± 0.05 V from that of the stack with no layer, for an unknown cause. So the zero of these shifts is unsure by about that much, and those from the blank were mostly more negative than the measured ones.", "threshold_shift_of_all_cells_V": {"mean": -0.331, "standard_error": 0.055, "cells": 119, "mean_from_the_stack_with_no_layer": -0.073}, "r2SCAN": {"vacuum_step_hafnia_less_silica_eV": -0.984, "slab_gap_eV": 1.818, "highest_filled_state_shares": {"O": 0.88, "Si": 0.0, "Hf": 0.02, "Ce": 0.09, "Sn": 0.0}, "lowest_empty_state_shares": {"O": 0.03, "Si": 0.0, "Hf": 0.0, "Ce": 0.97, "Sn": 0.0}, "threshold_shift_V": -0.939, "largest_force_left_eV_per_angstrom": 0.097, "dopants": {"Ce": {"effective_coordination_number": 4.94, "oxygen_bond_angstrom": 2.188, "share_of_its_oxygens_on_Si": 0.13, "share_of_its_oxygens_on_Hf": 0.67}, "Sn": {"effective_coordination_number": 4.45, "oxygen_bond_angstrom": 1.999, "share_of_its_oxygens_on_Si": 0.29, "share_of_its_oxygens_on_Hf": 0.43}}, "Si_O_Si_bridges": 45, "oxygens_on_one_Si": 6, "O_O_bonds": 0}, "structure_from_the_learned_potentials": {"cell_angstrom": [10.5, 10.5, 29.0], "elements": "O O O O O Si O Si O O O O Si O Si O Si O Si O O O O Si O Si Si Si O Si O O O Si O Si Si O Si Si O O Si O O Si O Si O O O O O O O Si Si O O O O Si O O O O O O Si O O Si O O O O Hf O Hf Hf Hf Hf O O O O O O O Hf O O O O O O Hf O Hf Hf O O O O O O Hf O O O O Hf O Hf O O O Hf O Hf O O O O Hf O O O O O Hf Hf Hf O O Hf Hf O O Hf O Hf Hf Hf Ce O Sn O O O O O O O O Sn O Ce Ce Sn O O Sn Ce O O O O", "tags": "111010001010100110011111111010010001111111010010001100111010000001000010112111222221212221211121221211112122112121212222221122122212111112112112111111111111111111111111", "positions_angstrom": [[4.456, 1.863, 10.016], [2.398, 7.851, 9.784], [6.812, 5.575, 11.877], [7.817, 4.798, 7.802], [0.366, 3.914, 11.803], [1.522, 1.25, 6.052], [5.402, 3.393, 7.546], [4.64, 0.647, 6.183], [6.443, 9.963, 12.405], [2.52, 8.545, 5.232], [4.164, 4.427, 9.641], [1.077, 5.396, 6.532], [4.439, 0.473, 9.23], [9.558, 6.74, 7.764], [8.636, 4.002, 6.646], [9.631, 0.982, 9.295], [2.99, 8.608, 13.156], [3.071, 0.876, 5.938], [10.462, 2.067, 8.405], [3.919, 9.486, 12.149], [1.603, 8.413, 12.339], [7.636, 6.785, 9.628], [2.668, 9.423, 14.503], [10.137, 5.278, 11.296], [0.685, 1.265, 11.426], [1.172, 8.021, 10.848], [5.338, 9.285, 11.444], [1.106, 8.886, 5.949], [9.286, 5.647, 12.606], [4.436, 5.568, 5.55], [0.708, 10.421, 5.489], [0.824, 2.966, 9.459], [4.964, 9.688, 5.549], [10.241, 6.297, 6.344], [1.336, 2.779, 5.446], [7.986, 9.527, 12.564], [6.194, 4.476, 12.893], [8.918, 0.092, 11.729], [4.184, 3.243, 10.781], [10.14, 0.235, 10.672], [5.27, 3.519, 11.943], [9.359, 4.953, 9.903], [2.011, 4.146, 6.078], [0.218, 9.257, 10.347], [1.316, 8.785, 7.576], [4.153, 4.334, 8.03], [2.715, 3.06, 11.419], [5.995, 3.208, 6.021], [0.04, 7.7, 5.566], [4.352, 5.691, 7.171], [0.533, 6.554, 10.893], [8.393, 9.826, 14.096], [7.597, 3.036, 5.916], [9.241, 5.176, 5.677], [2.985, 10.261, 9.09], [1.19, 2.77, 11.011], [7.088, 6.988, 11.152], [9.753, 3.099, 7.387], [5.659, 7.732, 11.152], [5.626, 4.54, 5.156], [3.855, 8.33, 7.471], [4.02, 8.399, 5.841], [4.667, 7.1, 5.105], [5.421, 1.825, 5.417], [1.115, 1.322, 7.597], [5.431, 9.988, 10.005], [2.792, 3.655, 7.432], [5.012, 0.698, 7.767], [2.661, 8.774, 8.493], [3.067, 4.83, 5.037], [7.33, 3.767, 13.865], [8.626, 5.834, 8.732], [7.382, 5.676, 18.345], [5.511, 3.112, 19.568], [2.196, 2.047, 23.962], [3.908, 5.604, 18.463], [4.028, 9.615, 19.862], [3.673, 7.203, 13.518], [7.446, 8.445, 23.535], [2.194, 5.858, 22.44], [0.445, 8.446, 23.538], [0.446, 3.194, 23.537], [7.446, 6.972, 22.147], [0.217, 0.209, 18.436], [0.445, 9.696, 21.953], [2.314, 3.034, 19.664], [0.446, 1.723, 22.147], [5.697, 7.3, 23.961], [0.446, 4.446, 21.955], [5.632, 6.824, 18.628], [9.193, 9.739, 23.908], [5.772, 0.599, 16.282], [2.508, 4.818, 15.144], [2.272, 8.335, 19.992], [9.194, 2.047, 23.961], [9.284, 3.054, 20.088], [3.946, 8.444, 23.538], [7.444, 1.722, 22.147], [5.869, 1.864, 17.923], [5.695, 5.858, 22.439], [7.179, 8.208, 18.154], [2.091, 5.596, 20.3], [5.665, 8.271, 20.16], [5.62, 3.271, 16.585], [2.195, 7.298, 23.964], [9.073, 8.331, 19.882], [5.694, 0.609, 22.437], [9.195, 7.298, 23.963], [5.711, 0.314, 20.371], [8.796, 1.174, 16.307], [3.943, 4.444, 21.956], [0.437, 9.325, 19.864], [7.445, 9.695, 21.951], [2.327, 6.946, 18.499], [3.943, 9.694, 21.954], [2.613, 7.396, 16.431], [2.193, 9.74, 23.912], [2.195, 0.609, 22.438], [0.446, 6.972, 22.148], [9.195, 0.61, 22.436], [5.695, 2.049, 23.962], [5.695, 4.49, 23.913], [9.085, 0.35, 20.334], [1.008, 5.247, 17.924], [7.445, 3.194, 23.538], [3.946, 1.722, 22.148], [9.173, 8.342, 16.608], [3.945, 6.971, 22.151], [7.443, 4.445, 21.954], [2.192, 4.489, 23.914], [7.519, 4.237, 19.768], [9.196, 5.859, 22.438], [7.306, 9.525, 19.892], [0.323, 2.76, 18.051], [7.652, 2.918, 18.221], [2.01, 1.318, 18.369], [3.909, 4.244, 19.919], [9.195, 4.488, 23.911], [2.174, 0.313, 20.259], [9.149, 1.575, 18.621], [5.696, 9.74, 23.911], [0.488, 4.217, 19.728], [8.951, 7.109, 18.289], [3.945, 3.194, 23.539], [0.74, 8.769, 15.846], [0.47, 7.82, 18.293], [9.714, 5.47, 14.49], [4.126, 8.291, 18.226], [5.424, 6.184, 16.487], [7.397, 0.351, 18.326], [0.332, 7.032, 14.774], [5.731, 5.564, 20.319], [5.658, 8.644, 15.572], [2.665, 2.386, 16.816], [8.111, 8.016, 11.957], [3.832, 6.233, 15.222], [2.089, 10.078, 17.083], [4.02, 9.753, 16.294], [7.42, 9.632, 16.199], [6.596, 4.686, 15.726], [4.082, 0.642, 18.384], [9.338, 5.59, 19.99], [1.445, 3.867, 16.481], [9.48, 1.53, 14.425], [0.446, 0.39, 14.729], [10.41, 3.696, 15.132], [5.316, 5.141, 14.117], [8.3, 5.697, 15.836]]}, "structure_after_r2SCAN": {"cell_angstrom": [10.5, 10.5, 29.0], "elements": "O O O O O Si O Si O O O O Si O Si O Si O Si O O O O Si O Si Si Si O Si O O O Si O Si Si O Si Si O O Si O O Si O Si O O O O O O O Si Si O O O O Si O O O O O O Si O O Si O O O O Hf O Hf Hf Hf Hf O O O O O O O Hf O O O O O O Hf O Hf Hf O O O O O O Hf O O O O Hf O Hf O O O Hf O Hf O O O O Hf O O O O O Hf Hf Hf O O Hf Hf O O Hf O Hf Hf Hf Ce O Sn O O O O O O O O Sn O Ce Ce Sn O O Sn Ce O O O O", "tags": "111010001010100110011111111010010001111111010010001100111010000001000010112111222221212221211121221211112122112121212222221122122212111112112112111111111111111111111111", "positions_angstrom": [[4.453, 1.843, 10.018], [2.363, 7.835, 9.763], [6.743, 5.537, 11.821], [7.817, 4.798, 7.802], [0.336, 3.888, 11.796], [1.522, 1.25, 6.052], [5.402, 3.393, 7.546], [4.64, 0.647, 6.183], [6.387, 9.929, 12.393], [2.52, 8.545, 5.232], [4.136, 4.402, 9.644], [1.077, 5.396, 6.532], [4.442, 0.461, 9.227], [9.558, 6.74, 7.764], [8.636, 4.002, 6.646], [9.593, 0.99, 9.256], [2.887, 8.63, 13.052], [3.071, 0.876, 5.938], [10.462, 2.067, 8.405], [3.849, 9.484, 12.054], [1.49, 8.453, 12.26], [7.634, 6.778, 9.623], [2.534, 9.461, 14.376], [10.107, 5.244, 11.262], [0.611, 1.235, 11.4], [1.097, 8.006, 10.779], [5.294, 9.256, 11.41], [1.106, 8.886, 5.949], [9.192, 5.604, 12.524], [4.436, 5.568, 5.55], [0.708, 10.421, 5.489], [0.827, 2.952, 9.459], [4.964, 9.688, 5.549], [10.241, 6.297, 6.344], [1.336, 2.779, 5.446], [7.939, 9.5, 12.513], [6.134, 4.47, 12.876], [8.828, 0.054, 11.625], [4.153, 3.215, 10.783], [10.08, 0.21, 10.614], [5.231, 3.475, 11.95], [9.347, 4.908, 9.867], [2.011, 4.146, 6.078], [0.146, 9.236, 10.253], [1.316, 8.785, 7.576], [4.153, 4.334, 8.03], [2.686, 3.001, 11.423], [5.995, 3.208, 6.021], [0.04, 7.7, 5.566], [4.352, 5.691, 7.171], [0.486, 6.529, 10.85], [8.392, 9.8, 14.023], [7.597, 3.036, 5.916], [9.241, 5.176, 5.677], [2.985, 10.255, 9.094], [1.16, 2.736, 11.014], [7.042, 6.958, 11.132], [9.753, 3.099, 7.387], [5.612, 7.704, 11.12], [5.626, 4.54, 5.156], [3.855, 8.33, 7.471], [4.02, 8.399, 5.841], [4.667, 7.1, 5.105], [5.421, 1.825, 5.417], [1.115, 1.322, 7.597], [5.442, 9.965, 9.977], [2.792, 3.655, 7.432], [5.012, 0.698, 7.767], [2.661, 8.774, 8.493], [3.067, 4.83, 5.037], [7.276, 3.786, 13.859], [8.626, 5.834, 8.732], [7.168, 5.652, 18.169], [5.339, 3.127, 19.417], [2.004, 2.042, 23.789], [3.72, 5.612, 18.297], [3.838, 9.625, 19.697], [3.554, 7.218, 13.4], [7.254, 8.44, 23.362], [2.002, 5.854, 22.267], [0.253, 8.441, 23.364], [0.254, 3.19, 23.364], [7.254, 6.967, 21.974], [0.014, 0.194, 18.249], [0.253, 9.692, 21.78], [2.148, 3.039, 19.467], [0.254, 1.718, 21.974], [5.504, 7.295, 23.788], [0.254, 4.442, 21.781], [5.442, 6.845, 18.497], [9.001, 9.734, 23.735], [5.62, 0.614, 16.134], [2.426, 4.805, 15.007], [2.088, 8.342, 19.82], [9.002, 2.042, 23.788], [9.098, 3.06, 19.932], [3.754, 8.44, 23.365], [7.252, 1.717, 21.974], [5.688, 1.842, 17.79], [5.503, 5.854, 22.266], [6.994, 8.202, 17.99], [1.9, 5.596, 20.127], [5.484, 8.284, 20.02], [5.423, 3.297, 16.478], [2.003, 7.293, 23.79], [8.882, 8.324, 19.718], [5.502, 0.604, 22.264], [9.003, 7.293, 23.789], [5.532, 0.331, 20.183], [8.638, 1.202, 16.171], [3.751, 4.44, 21.783], [0.245, 9.317, 19.693], [7.253, 9.691, 21.778], [2.139, 6.955, 18.33], [3.751, 9.69, 21.781], [2.447, 7.415, 16.272], [2.001, 9.735, 23.738], [2.002, 0.605, 22.265], [0.254, 6.968, 21.975], [9.003, 0.605, 22.263], [5.503, 2.044, 23.789], [5.502, 4.486, 23.74], [8.903, 0.346, 20.161], [0.853, 5.243, 17.746], [7.253, 3.189, 23.364], [3.753, 1.718, 21.975], [9.01, 8.367, 16.469], [3.753, 6.966, 21.978], [7.251, 4.441, 21.781], [2.0, 4.484, 23.741], [7.321, 4.223, 19.604], [9.003, 5.854, 22.265], [7.129, 9.525, 19.728], [0.15, 2.759, 17.893], [7.47, 2.921, 18.053], [1.816, 1.3, 18.191], [3.723, 4.249, 19.751], [9.003, 4.483, 23.738], [1.972, 0.315, 20.076], [8.975, 1.588, 18.463], [5.504, 9.735, 23.737], [0.308, 4.213, 19.561], [8.768, 7.096, 18.126], [3.753, 3.189, 23.365], [0.546, 8.85, 15.683], [0.274, 7.803, 18.142], [9.567, 5.492, 14.419], [3.959, 8.308, 18.074], [5.273, 6.244, 16.383], [7.227, 0.356, 18.162], [0.189, 7.041, 14.651], [5.54, 5.569, 20.157], [5.504, 8.667, 15.368], [2.488, 2.337, 16.616], [8.055, 7.978, 11.951], [3.697, 6.265, 15.106], [1.927, 10.035, 16.973], [3.876, 9.752, 16.145], [7.262, 9.636, 16.061], [6.462, 4.73, 15.732], [3.9, 0.664, 18.228], [9.162, 5.592, 19.772], [1.343, 3.872, 16.336], [9.346, 1.614, 14.318], [0.336, 0.487, 14.661], [10.288, 3.723, 15.014], [5.252, 5.178, 14.061], [8.194, 5.715, 15.801]]}, "run_times": ["melt and quench of 2 cells with the learned potential PET-MAD, 64 runs (168 atoms): 2,200 to 5,643 s each on 4 vCPUs (AMD EPYC, Intel Xeon).", "r²SCAN relaxation, 127 runs (168 atoms): 482 to 7,716 s each on 16 vCPUs (AMD EPYC, Intel Xeon).", "HSE06 single point, 4 runs (168 atoms): 494 to 1,278 s each on 16 vCPUs (AMD EPYC, Intel Xeon)."]}